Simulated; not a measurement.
{"material": "amorphous SiO₂/largely crystalline HfO₂ with an oxide layer of 75% Ca and 25% P", "family": "dipole layers between amorphous silica and largely crystalline hafnia", "design": {"dopant": "P", "codopant": "Ca", "share": 75}, "added_cations_1e14_per_cm2": {"Ca": 5.44, "P": 1.81}, "method": "Learned potentials made this structure. NEP89 quenched the two films, and PET-MAD relaxed them, and then, with every mass set to 25 u, melted the middle of the stack at 5000 K, held it at 3200 K for 4.5 ps, cooled it to 1400 K in 9 ps and then to 100 K, and relaxed it. r²SCAN at 500 eV (PAW, Γ point, dipole correction) then relaxed it for up to 12 steps, towards 0.12 eV/Å. Atoms tagged 0 stayed where the potentials put them, and those tagged 2 moved as one body. The undoped stacks' and crystalline oxides' values were calculated beforehand in the DFT code, with the same PAW files. A threshold shift is the vacuum step of a blank, which is the same stack with a layer of HfO₂, less this stack's. In trials with P alone, no chain of bonds joined the silica to the hafnia in 3 of 16 cells. The shift of such a cell is that of two separate faces with the oxide between them, and not of a bonded gate stack.", "check_against_measurements": "This method missed its check: for six elements, differences between mean shifts were 0.32 V off, where 0.25 was allowed and predicting no change gives 0.44. That supports a large change's direction, and not its size. The other quantities are unchecked. No measured shift was compared for Ca. No measured shift was compared for P.", "limits": "There is no silicon channel, gate metal or fixed charge, and the layer was put at the interface by hand. The potentials have no explicit long-range electrostatics. PET-MAD's energies favour large dipoles more than r²SCAN's do, so it probably exaggerates differences between layers. The slab's free faces can set its gap. The melt's height is fixed by an assumed volume for each oxide, which the added thickness mostly repeats.", "note": "This is one small glass. Its step scatters from glass to glass by 0.6 to 1.2 V, depending on the layer, so only the mean of many is a prediction. A state's shares are as the DFT code divides it among the atoms, and another division would give other shares.", "zero_of_the_shifts": "The blank only adds HfO₂ to HfO₂, which should shift nothing, yet its vacuum step lies 0.26 ± 0.05 V from that of the stack with no layer, for an unknown cause. So the zero of these shifts is unsure by about that much, and those from the blank were mostly more negative than the measured ones.", "threshold_shift_of_all_cells_V": {"mean": -0.69, "standard_error": 0.088, "cells": 128, "mean_from_the_stack_with_no_layer": -0.425}, "r2SCAN": {"vacuum_step_hafnia_less_silica_eV": -0.735, "slab_gap_eV": 3.242, "highest_filled_state_shares": {"Si": 0.0, "O": 0.93, "Hf": 0.0, "Ca": 0.07, "P": 0.0}, "lowest_empty_state_shares": {"Si": 0.0, "O": 0.39, "Hf": 0.61, "Ca": 0.0, "P": 0.0}, "threshold_shift_V": -1.178, "largest_force_left_eV_per_angstrom": 0.066, "dopants": {"Ca": {"effective_coordination_number": 4.46, "oxygen_bond_angstrom": 2.315, "share_of_its_oxygens_on_Si": 0.54, "share_of_its_oxygens_on_Hf": 0.46}, "P": {"effective_coordination_number": 3.91, "oxygen_bond_angstrom": 1.54, "share_of_its_oxygens_on_Si": 0.12, "share_of_its_oxygens_on_Hf": 0.62}}, "Si_O_Si_bridges": 42, "oxygens_on_one_Si": 12, "O_O_bonds": 0}, "structure_from_the_learned_potentials": {"cell_angstrom": [10.5, 10.5, 29.0], "elements": "Si Si O O O O Si Si O Si Si Si O O Si O O O O O Si Si Si O Si Si O O Si Si O Si O O O O O Si Si O O O O O O O O O O O Si O Si O O O Si O O O Si O O O O O O O O Si Si O O O O O O O O Hf Hf O Hf Hf O O Hf O O Hf Hf O O O Hf O O O O O O O Hf O O Hf Hf Hf Hf O O Hf Hf O O O Hf Hf O O O O O O Hf O O Hf Hf O O O O Hf O O Hf O O O Hf O Hf O Ca Ca Ca P O O Ca O O O O Ca O Ca O P O O O", "tags": "0101000101110111110101010110000011101111000110111011010110100001100110101222221122222221122112121212111111122221122122211121221212122111112211111111111111111111111", "positions_angstrom": [[0.085, 1.847, 6.261], [1.424, 8.564, 9.396], [5.733, 1.923, 8.924], [1.734, 2.412, 11.576], [9.48, 2.924, 5.63], [9.494, 8.159, 6.201], [8.336, 3.964, 6.257], [1.085, 6.891, 11.767], [6.788, 7.422, 5.972], [3.266, 2.79, 11.493], [6.886, 1.885, 10.055], [2.223, 0.833, 15.809], [6.843, 3.628, 5.682], [4.594, 5.568, 14.478], [3.766, 8.472, 12.268], [3.649, 4.066, 12.456], [3.02, 9.695, 13.01], [0.19, 7.252, 13.027], [8.656, 5.58, 6.153], [4.864, 7.737, 13.282], [0.212, 9.227, 6.552], [10.114, 4.326, 11.439], [4.4, 2.756, 8.529], [8.713, 5.256, 11.392], [8.275, 7.118, 6.633], [6.825, 7.424, 9.356], [0.463, 7.788, 10.483], [4.267, 8.167, 5.19], [3.259, 9.254, 5.94], [3.869, 7.798, 8.308], [1.657, 8.867, 5.829], [5.261, 3.991, 5.943], [6.909, 3.356, 10.808], [6.661, 5.918, 9.947], [2.706, 7.324, 11.82], [4.216, 2.88, 5.318], [2.241, 9.73, 10.048], [3.866, 0.565, 13.383], [5.727, 6.396, 13.646], [3.698, 3.154, 9.934], [1.594, 2.156, 5.712], [10.28, 0.24, 6.065], [2.362, 7.375, 8.736], [4.884, 9.193, 11.313], [2.88, 1.387, 14.381], [8.092, 7.309, 8.253], [8.341, 1.604, 9.345], [4.138, 1.521, 12.088], [5.288, 7.948, 9.152], [3.715, 9.208, 7.511], [7.142, 4.94, 11.136], [7.364, 8.573, 10.396], [5.203, 6.975, 5.869], [6.351, 5.411, 12.496], [8.313, 3.641, 7.838], [7.21, 9.244, 12.79], [6.461, 9.563, 11.397], [0.012, 2.103, 7.863], [0.896, 5.33, 11.31], [4.516, 6.73, 7.309], [3.172, 1.799, 5.989], [5.078, 5.465, 5.244], [3.427, 1.845, 7.6], [9.946, 3.646, 12.88], [10.03, 3.451, 10.01], [3.462, 0.288, 5.433], [4.916, 3.97, 7.556], [5.212, 0.047, 14.088], [6.668, 0.616, 11.01], [9.313, 2.744, 8.731], [3.786, 4.192, 14.056], [0.502, 9.185, 8.171], [7.494, 0.366, 17.9], [4.331, 4.214, 21.997], [1.854, 2.458, 23.755], [4.664, 5.964, 23.809], [9.913, 2.456, 23.81], [1.855, 5.961, 23.756], [2.408, 1.99, 16.954], [9.296, 6.013, 18.044], [3.221, 9.46, 22.282], [7.103, 9.462, 23.754], [5.808, 7.71, 23.384], [0.557, 4.206, 23.385], [4.331, 0.712, 21.998], [1.803, 7.711, 21.796], [0.556, 7.707, 23.383], [3.406, 7.794, 18.275], [8.183, 4.198, 18.191], [0.559, 0.707, 23.385], [8.472, 9.459, 22.282], [2.62, 5.94, 20.192], [5.792, 5.962, 19.321], [9.583, 0.708, 21.997], [4.171, 2.646, 17.991], [7.054, 7.707, 21.796], [3.12, 2.645, 20.026], [1.854, 9.459, 23.755], [7.841, 7.306, 17.904], [7.105, 5.962, 23.756], [7.263, 3.465, 15.311], [3.04, 9.472, 20.31], [6.832, 4.33, 19.678], [5.796, 2.61, 19.324], [3.964, 0.71, 18.62], [1.926, 7.848, 19.607], [1.82, 4.156, 19.671], [3.22, 5.963, 22.282], [5.806, 0.71, 23.384], [4.663, 9.46, 23.809], [7.101, 2.459, 23.754], [4.322, 9.409, 17.713], [6.448, 9.162, 14.718], [9.914, 5.957, 23.807], [1.803, 4.21, 21.799], [5.47, 8.526, 16.368], [8.47, 2.457, 22.283], [8.471, 5.958, 22.282], [4.661, 2.463, 23.81], [8.076, 9.485, 20.209], [2.914, 4.382, 17.948], [1.244, 9.684, 18.652], [9.581, 4.206, 21.998], [8.276, 2.294, 20.093], [3.221, 2.462, 22.282], [7.053, 0.709, 21.798], [0.271, 4.32, 18.325], [5.806, 4.211, 23.386], [9.512, 2.634, 18.54], [7.051, 4.211, 21.799], [0.39, 7.035, 18.619], [1.804, 0.712, 21.797], [9.582, 7.709, 21.995], [6.993, 7.674, 19.619], [8.335, 5.963, 20.148], [2.245, 6.624, 16.23], [6.776, 0.502, 19.717], [5.528, 1.814, 16.536], [4.332, 7.712, 21.995], [9.913, 9.457, 23.809], [2.097, 0.654, 19.598], [10.003, 5.55, 16.154], [1.478, 4.957, 16.424], [5.72, 9.287, 19.299], [0.438, 1.603, 13.381], [0.859, 0.94, 10.194], [8.729, 5.09, 14.283], [8.592, 0.102, 16.818], [5.3, 4.131, 16.826], [3.01, 9.986, 16.299], [4.482, 6.259, 16.991], [0.771, 0.356, 15.367], [9.429, 9.405, 17.069], [10.18, 0.301, 11.848], [4.914, 3.093, 14.53], [9.408, 8.873, 12.034], [9.358, 1.474, 16.92], [0.967, 8.719, 16.452], [6.949, 6.982, 14.511], [5.886, 3.111, 15.776], [2.388, 4.146, 14.84], [7.837, 10.424, 15.473], [0.633, 2.162, 19.599]]}, "structure_after_r2SCAN": {"cell_angstrom": [10.5, 10.5, 29.0], "elements": "Si Si O O O O Si Si O Si Si Si O O Si O O O O O Si Si Si O Si Si O O Si Si O Si O O O O O Si Si O O O O O O O O O O O Si O Si O O O Si O O O Si O O O O O O O O Si Si O O O O O O O O Hf Hf O Hf Hf O O Hf O O Hf Hf O O O Hf O O O O O O O Hf O O Hf Hf Hf Hf O O Hf Hf O O O Hf Hf O O O O O O Hf O O Hf Hf O O O O Hf O O Hf O O O Hf O Hf O Ca Ca Ca P O O Ca O O O O Ca O Ca O P O O O", "tags": "0101000101110111110101010110000011101111000110111011010110100001100110101222221122222221122112121212111111122221122122211121221212122111112211111111111111111111111", "positions_angstrom": [[0.085, 1.847, 6.261], [1.421, 8.555, 9.391], [5.733, 1.923, 8.924], [1.708, 2.399, 11.524], [9.48, 2.924, 5.63], [9.494, 8.159, 6.201], [8.336, 3.964, 6.257], [1.116, 6.896, 11.759], [6.788, 7.422, 5.972], [3.239, 2.776, 11.445], [6.894, 1.87, 10.046], [2.217, 0.678, 15.677], [6.843, 3.628, 5.682], [4.576, 5.526, 14.415], [3.776, 8.46, 12.216], [3.625, 4.056, 12.39], [3.011, 9.681, 12.93], [0.279, 7.317, 13.037], [8.656, 5.58, 6.153], [4.856, 7.725, 13.254], [0.212, 9.227, 6.552], [10.101, 4.329, 11.434], [4.4, 2.756, 8.529], [8.694, 5.256, 11.415], [8.275, 7.118, 6.633], [6.824, 7.412, 9.341], [0.464, 7.768, 10.47], [4.267, 8.167, 5.19], [3.259, 9.254, 5.94], [3.869, 7.798, 8.308], [1.657, 8.867, 5.829], [5.261, 3.991, 5.943], [6.924, 3.34, 10.797], [6.668, 5.894, 9.905], [2.739, 7.296, 11.758], [4.216, 2.88, 5.318], [2.247, 9.714, 10.042], [3.862, 0.544, 13.304], [5.704, 6.37, 13.593], [3.678, 3.176, 9.904], [1.594, 2.156, 5.712], [10.28, 0.24, 6.065], [2.362, 7.375, 8.736], [4.912, 9.175, 11.284], [2.892, 1.359, 14.319], [8.092, 7.309, 8.253], [8.346, 1.595, 9.33], [4.121, 1.507, 12.013], [5.288, 7.933, 9.151], [3.715, 9.208, 7.511], [7.132, 4.925, 11.103], [7.376, 8.553, 10.376], [5.203, 6.975, 5.869], [6.299, 5.385, 12.435], [8.313, 3.641, 7.838], [7.239, 9.2, 12.765], [6.486, 9.546, 11.378], [0.012, 2.103, 7.863], [0.878, 5.336, 11.326], [4.516, 6.73, 7.309], [3.172, 1.799, 5.989], [5.078, 5.465, 5.244], [3.427, 1.845, 7.6], [9.934, 3.612, 12.854], [10.015, 3.474, 10.0], [3.462, 0.288, 5.433], [4.916, 3.97, 7.556], [5.214, 0.017, 13.993], [6.688, 0.6, 11.001], [9.313, 2.744, 8.731], [3.784, 4.144, 13.985], [0.502, 9.185, 8.171], [7.925, 0.716, 17.875], [4.288, 4.127, 21.796], [1.811, 2.371, 23.554], [4.62, 5.876, 23.607], [9.87, 2.369, 23.608], [1.811, 5.874, 23.554], [2.343, 1.747, 16.917], [9.279, 5.91, 17.891], [3.177, 9.373, 22.08], [7.06, 9.375, 23.552], [5.765, 7.622, 23.182], [0.514, 4.119, 23.183], [4.288, 0.624, 21.797], [1.76, 7.624, 21.595], [0.513, 7.62, 23.182], [3.493, 7.609, 18.203], [8.136, 4.099, 17.979], [0.516, 0.62, 23.183], [8.428, 9.372, 22.08], [2.576, 5.814, 19.999], [5.81, 5.904, 19.11], [9.54, 0.621, 21.796], [4.139, 2.538, 17.857], [7.01, 7.62, 21.595], [3.038, 2.531, 19.823], [1.811, 9.372, 23.554], [7.893, 7.275, 17.704], [7.062, 5.875, 23.555], [7.258, 3.342, 15.206], [3.001, 9.39, 20.1], [6.818, 4.246, 19.491], [5.749, 2.537, 19.178], [3.991, 0.61, 18.478], [1.934, 7.72, 19.411], [1.747, 4.046, 19.476], [3.176, 5.876, 22.081], [5.763, 0.622, 23.183], [4.619, 9.372, 23.607], [7.058, 2.372, 23.552], [4.228, 9.291, 17.591], [6.414, 9.126, 14.666], [9.871, 5.87, 23.605], [1.76, 4.123, 21.597], [5.424, 8.436, 16.254], [8.427, 2.37, 22.082], [8.427, 5.871, 22.08], [4.617, 2.376, 23.609], [8.08, 9.42, 20.01], [2.86, 4.259, 17.77], [1.377, 9.518, 18.312], [9.538, 4.118, 21.797], [8.225, 2.296, 19.947], [3.177, 2.375, 22.08], [7.01, 0.622, 21.596], [0.202, 4.203, 18.147], [5.762, 4.124, 23.184], [9.406, 2.486, 18.288], [7.008, 4.124, 21.598], [0.39, 6.909, 18.434], [1.76, 0.625, 21.596], [9.538, 7.622, 21.793], [7.007, 7.615, 19.395], [8.324, 5.877, 19.941], [2.244, 6.562, 16.101], [6.819, 0.476, 19.532], [5.523, 1.697, 16.405], [4.289, 7.624, 21.794], [9.87, 9.37, 23.607], [2.048, 0.558, 19.319], [9.973, 5.516, 15.987], [1.438, 4.919, 16.29], [5.841, 9.287, 18.945], [0.408, 1.559, 13.309], [0.856, 0.92, 10.13], [8.638, 4.978, 14.232], [8.735, 0.216, 16.585], [5.296, 4.021, 16.711], [3.04, 9.832, 16.072], [4.505, 6.162, 16.86], [0.806, 0.177, 15.143], [9.486, 9.477, 16.874], [10.185, 0.269, 11.763], [4.922, 3.039, 14.413], [9.423, 8.847, 12.004], [9.523, 1.562, 16.445], [0.931, 8.567, 16.147], [6.939, 6.928, 14.451], [5.879, 3.002, 15.664], [2.391, 4.057, 14.771], [7.743, 10.462, 15.432], [0.532, 1.986, 19.327]]}, "run_times": ["melt and quench of 2 cells with the learned potential PET-MAD, 64 runs (163 atoms): 2,156 to 5,299 s each on 4 vCPUs (AMD EPYC, Intel Xeon).", "r²SCAN relaxation, 128 runs (163 atoms): 114 to 1,486 s each on 16 vCPUs (AMD EPYC, Intel Xeon).", "HSE06 single point, 4 runs (163 atoms): 415 to 686 s each on 16 vCPUs (AMD EPYC, Intel Xeon)."]}